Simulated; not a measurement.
{"formula": "Pt3RhSe8", "space_group": "R-3m", "property": "one free layer's structure and bands, and the energy to peel it off the crystal", "method": {"name": "r²SCAN+rVV10", "program": "dft", "known_error": "Layers with moments or a Hubbard U are all but untested against measurement, and in our tests of r²SCAN+rVV10 on others its exfoliation energies lay within the wide scatter of measurements for three crystals and 35% under the one measurement for a fourth, and of gapless layers only graphene has been compared, whose work function it put 0.3 eV too low."}, "notes": ["The layer's values leave out spin–orbit coupling.", "r²SCAN can give a metal moments that the real one lacks, so the layer's may be false, and so may the bands that it has with them.", "The shortest contact between the crystal's layers is Se–Se.", "The layer was relaxed with about 14 Å of vacuum between its images, keeping its symmetry, and wasn't tested for distortions or unstable vibrations. Its cell is converged to about 0.3% by its stress, with any steps made between relaxations in fixed cells.", "The space group and the ground state are the bulk crystal's, as are the sizes of the errors in the later notes, though their warnings about the method hold for the layer too."], "caution": "Some of these results are doubtful; see the notes after them.", "values": {"exfoliation_energy_meV_per_Å2": 28.9, "exfoliation_energy_meV_per_atom": 114, "exfoliation_energy_from_a_better_stacking_meV_per_Å2": 38.0, "layer_band_gap_eV": 0.0, "layer_states_at_fermi_level_per_eV_per_atom": 0.84, "layer_work_function_eV": 5.85, "layer_magnetic_order": "ferromagnetic", "layer_net_moment_μB_per_formula_unit": 0.83, "layer_thickness_between_outermost_nuclei_Å": 2.71, "layer_strain_when_freed_percent": -1.4, "layer_spacing_in_the_crystal_Å": 5.54, "shortest_contact_between_layers_Å": 3.6}, "structure": {"free_layer": {"layer_group_in_its_standard_setting": "p-3m1", "cell": {"a": 7.281, "b": 7.281, "gamma": 120.0}, "columns": ["element", "x", "y", "height_Å", "moment_within_its_sphere_μB"], "atoms": [["Pt", 0.0, 0.5, 0.0, 0.0], ["Pt", 0.5, 0.0, 0.0, 0.0], ["Pt", 0.5, 0.5, 0.0, 0.0], ["Rh", 0.0, 0.0, 0.0, 0.12], ["Se", 0.1654, 0.3308, -1.356, 0.06], ["Se", 0.1654, 0.8346, -1.356, 0.06], ["Se", 0.6692, 0.8346, -1.356, 0.06], ["Se", 0.6667, 0.3333, -1.346, 0.04], ["Se", 0.3333, 0.6667, 1.346, 0.04], ["Se", 0.3309, 0.1654, 1.356, 0.06], ["Se", 0.8346, 0.1654, 1.356, 0.06], ["Se", 0.8346, 0.6692, 1.356, 0.06]], "relaxed_in": "r²SCAN+rVV10"}, "bulk_crystal": {"cell": {"a": 7.382, "c": 16.607}, "sites": [["Pt", "9d", 0.5, 0, 0.5], ["Rh", "3b", 0, 0, 0.5], ["Se", "6c", 0, 0, 0.2452], ["Se", "18h", 0.1651, 0.8349, 0.5789]], "relaxed_in": "r²SCAN+rVV10", "starting_structure": "a calculated one from the Alexandria database"}}, "ground_state": {"method": "r²SCAN+rVV10", "program": "dft", "energy_above_hull_meV_per_atom": 39, "magnetic_order": "none"}, "notes_on_the_results": {"notes": ["By an estimate from runs of rigid layers, the crystal would gain 9.1 meV/Å² by sliding its layers to another stacking.", "Unlike the crystal, the free layer has moments, from a start with parallel spins, which alone was tried.", "The remaining notes are on the crystal's structure and ground state.", "The crystal's relaxation began in space group C2/m with 12 atoms in the primitive cell, and ended within 0.03 Å of the higher symmetry of space group R-3m."]}, "run_times": {"this_property": ["r²SCAN+rVV10 single point, 13 runs (12 atoms): from 12 s (64 k-points, cell with vacuum) to 65 s (768 k-points) on 16 vCPUs (AMD EPYC), summing to 7.3 min.", "r²SCAN+rVV10 relaxation in a fixed cell, 3 runs (12 atoms, 64 k-points, spin-polarised, cell with vacuum, 4 steps): 20 to 24 s each on 16 vCPUs (AMD EPYC), summing to 65 s.", "r²SCAN+rVV10 single point with band energies, 2 runs (12 atoms, 64 k-points, spin-polarised, cell with vacuum): 26 s (bands at 60 k-points) and 39 s (bands at 54 k-points) on 16 vCPUs (AMD EPYC).", "Together these used 2.5 vCPU-hours."]}}